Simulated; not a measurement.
{"formula": "Ca5Rh2Au2", "space_group": "Cmce", "property": "Mössbauer parameters", "of": {"nucleus": "197Au"}, "method": {"name": "r²SCAN", "program": "dft", "known_error": "Those of linear gold(I) were 11 to 38% too small, and those of square-planar gold(III) up to 1.9 mm/s off, most of all where the measured one is near zero."}, "notes": ["Spin–orbit coupling is left out, which can move the gradients at and beside Au. In our tests it moved some heavy elements' by next to nothing, and Bi's in Bi₂Se₃ by over half.", "Where the asymmetry is near 1, the signs and Vzz's axis say little.", "The line was fitted to shifts from −1.47 to +2.45 mm/s, so one outside that range may be further off."], "values": {"sites": {"Au": {"isomer_shift_mm_per_s": null, "quadrupole_splitting_mm_per_s": -0.46, "Vzz_1e21_V_per_m2": -3.85, "asymmetry": 0.87, "Vzz_axis": "at 26° to its shortest bond (to Ca)"}}}, "structure": {"cell": {"a": 15.305, "b": 7.634, "c": 7.611}, "sites": [["Ca", "4a", 0, 0, 0], ["Ca", "16g", 0.1309, 0.1721, 0.3314], ["Rh", "8f", 0, 0.1211, 0.6197], ["Au", "8d", 0.2066, 0, 0]], "relaxed_in": "r²SCAN", "starting_structure": "a calculated one from the Alexandria database"}, "ground_state": {"method": "r²SCAN", "program": "dft", "energy_above_hull_meV_per_atom": 52, "magnetic_order": "none"}, "notes_on_the_results": {"notes": ["The parameters are for atoms at rest. Velocities are for the γ ray of 77.3 keV. The splitting has the sign of eQVzz, for the ground level's tabulated quadrupole moment Q of +547 mb (Stone, IAEA, INDC(NDS)-0833, 2021).", "At Au the isomer shift comes out as +8.08 mm/s.", "By Löwdin's projections in the DFT code, Au's d orbitals hold 9.74 electrons, and dxy + dx²−y² − (dxz + dyz)/2 − dz² is −0.01, with z along the axis of Vzz. These counts move charge from anions to cations, so they compare only between sites with like neighbours, and to about 0.03 electron. A positive imbalance makes Vzz more positive, but uneven p orbitals, which aren't counted, often outweigh it.", "The isomer shift is against a source in Pt, from the density at the nucleus by a straight line that is fitted to the measured shifts of 12 sites. It misses those by nearly a fifth of their range, so the shift isn't given as a value."]}, "run_times": {"this_property": ["r²SCAN single point with electric field gradients (18 atoms, 432 k-points): 4.2 min on 4 vCPUs (Intel Xeon).", "r²SCAN single point with electric field gradients on a coarser k-mesh as a check (18 atoms, 200 k-points): 1.7 min on 4 vCPUs (Intel Xeon).", "r²SCAN single point (18 atoms, 200 k-points): 37 s on 16 vCPUs (Intel Xeon).", "Together these used 33 vCPU-minutes."]}}